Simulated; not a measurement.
{"formula": "ThFe2Al10", "space_group": "Cmcm", "property": "Bader charges", "method": {"name": "r²SCAN, with Bader's analysis of the density", "program": "our DFT code", "known_error": "In our tests on over 100 crystals, our DFT code's and VASP's mean charges of an element differed by 0.01 e in the median, and by about 0.3 e at most, in perchlorates, where our DFT code's match a calculation with all the electrons."}, "notes": ["Sites are numbered by element in the order of the structure's list, and are given only where an element's atoms differ by 0.05 e or more.", "A Bader charge is not an oxidation state: in a salt it's usually smaller, and in an alloy it also counts how the atoms share the space.", "Our own script averages the atoms' charges, and gives any maximum of the density on a bond between two like atoms of a non-metal or metalloid to those atoms.", "Electrons between the atoms, as in an electride, count as an atom's unless the density has a maximum there.", "The values leave out spin–orbit coupling.", "The remaining notes are on the crystal's structure and ground state.", "r²SCAN can give a metal moments that are too large, or that the real one lacks, and can choose the wrong order."], "values": {"mean_charges_e": {"Th": 1.37, "Fe": -2.96, "Al": 0.46}, "charges_of_unlike_sites_e": {"Al1": 0.67, "Al2": 0.38, "Al3": 0.41, "Al4": 0.29, "Al5": 0.53}, "mean_basin_volumes_Å3": {"Th": 22.6, "Fe": 24.1, "Al": 13.4}}, "structure": {"cell": {"a": 8.911, "b": 10.208, "c": 8.983}, "sites": [["Th", "4c", 0, 0.125, 0.25], ["Fe", "8d", 0.25, 0.25, 0], ["Al", "8e", 0.2283, 0, 0], ["Al", "8f", 0, 0.162, 0.5996], ["Al", "8f", 0, 0.3771, 0.0506], ["Al", "8g", 0.1484, 0.6291, 0.25], ["Al", "8g", 0.2303, 0.3628, 0.25]], "relaxed_in": "r²SCAN", "starting_structure": "a calculated one from the Materials Project"}, "ground_state": {"method": "r²SCAN", "program": "our DFT code", "energy_above_hull_meV_per_atom": 0, "magnetic_order": "antiferromagnetic"}, "run_times": {"this_property": ["Our DFT code, r²SCAN single point with Bader charges (26 atoms, 240 k-points, spin-polarised): 3.8 min on 16 vCPUs (AMD EPYC)."]}}